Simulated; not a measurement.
{"material": "SrGe on AlSb(001)", "family": "metallic compounds on III–V and II–VI semiconductors", "design": {"semiconductor": "AlSb", "face": "(001)", "contact": "SrGe"}, "name": "SrGe on AlSb(001)", "semiconductor": "AlSb", "semiconductor_face": "(001)", "contact": "SrGe", "contact_structure": "relaxed from COD 2311053", "contact_space_group": "Cmcm", "spin": "none, so any magnetic order is left out", "terminating_element": null, "segregated_element": null, "method": "Periodic cells of alternating semiconductor and contact, each with two interfaces and its own orientation of the contact, which takes the strain. The learned potential PET-MAD chose each cell's endings and arrangement. Our DFT code then relaxed all but the semiconductor's middle in r²SCAN (PAW, 480 eV). A barrier joins r²SCAN's Fermi level to the bulk's HSE06 band edges through the electrostatic potential in that middle, with spin–orbit coupling in the valence edge. It and the interface energy are means of the cell's two interfaces. The interface energy is against the bulk semiconductor and the strained contact, whose strain energy is the learned potential's, at the chemical potentials given, which are in the middle of any range that is left free, and against the pure element for any added atoms. That with no reservoir has each cell at the potentials that favour it least, of those that the two crystals allow. A relaxation has settled once its forces are under 0.12 eV/Å and the next step promises under 0.03 eV, or once they are under 0.35 eV/Å and two steps have gained under 0.03 eV.", "check_against_measurements": {"summary": "This method failed its comparison with measurements on such contacts. Against 47 published barriers of cleanly laid contacts on III–V crystals, nearly all pure metals and two on an antimony-covered face, it was 0.30 eV off (root mean square), and 0.19 eV too low on average. The difference between two contacts on one crystal was 0.22 eV off, which is worse than the 0.17 eV of predicting none, though the difference between two semiconductors under one metal did beat that. These compounds, the ordered alloys and interface energies are unchecked. So these values are this method's, and aren't known to be a real contact's.", "properties": {}}, "notes": ["every interface is clean and at 0 K; the search lets the outer 3 to 4 Å of each crystal mix, which for a reactive metal can take up most or all of the contact, as that may be only 11 Å thick", "the search is short and can miss the lowest arrangement, and the barriers have no image lowering or band bending", "the k-mesh is shifted to leave out the zone's centre, so states at a band's very edge aren't sampled; a negative barrier means that the Fermi level lies in the band, and its size is rough", "VASP supplied the band edges' small steps from the k-mesh to the true extrema, and the spin–orbit shift"], "caution": "Some of these results are doubtful; see the notes after them.", "electron_barrier_eV": 0.79, "hole_barrier_eV": 0.78, "hse06_band_gap_eV": 1.57, "interface_energy_J_per_m2": -0.26, "interface_energy_with_no_reservoir_J_per_m2": 0.25, "values_are": "means over the cells", "cells_without_a_result": 0, "barrier_standard_error_eV": 0.2, "barrier_standard_error_is": "from these cells' scatter", "chemical_potentials_against_the_elements_eV": {"Al": -0.27, "Sb": -0.27, "Sr": -0.73, "Ge": -0.73}, "cells": [{"contact_face": "(110)", "contact_strains_percent": [-0.1, -1.6], "area_angstrom2": 76.4, "formula": "Al32Ge18Sb36Sr24", "electron_barrier_eV": 0.44, "hole_barrier_eV": 1.13, "interface_energy_J_per_m2": -0.28, "rough_electron_barriers_at_the_semiconductors_upper_and_lower_faces_from_the_field_in_its_middle_eV": [0.9, -0.02], "k_mesh": [4, 2, 1], "largest_force_eV_per_angstrom": 0.063, "relaxation_settled": true, "thickest_mixed_layer_angstrom": 2.8, "contact_atoms": 42, "contact_atoms_over_3.6_angstrom_from_the_semiconductors": 30, "structure_from_the_learned_potential": {"lattice_angstrom": [[4.37, 4.37, 0.0], [-8.74, 8.74, 0.0], [-1.417, 1.331, 43.039]], "species": ["Ge", "Ge", "Ge", "Ge", "Ge", "Ge", "Sr", "Sr", "Sr", "Sr", "Sb", "Sb", "Sb", "Sb", "Al", "Al", "Sr", "Al", "Al", "Sr", "Sr", "Sb", "Sb", "Sb", "Sb", "Al", "Al", "Al", "Al", "Sb", "Sb", "Sb", "Sb", "Al", "Al", "Al", "Al", "Sb", "Sb", "Sb", "Sb", "Al", "Al", "Al", "Al", "Sb", "Sb", "Sb", "Sb", "Al", "Al", "Al", "Al", "Sb", "Sb", "Sb", "Sb", "Al", "Al", "Al", "Al", "Sb", "Sb", "Sb", "Sb", "Al", "Al", "Al", "Al", "Sb", "Sb", "Sb", "Sb", "Al", "Al", "Al", "Al", "Sb", "Sb", "Sb", "Sb", "Sr", "Sr", "Sr", "Sr", "Sr", "Ge", "Ge", "Ge", "Ge", "Ge", "Ge", "Sr", "Sr", "Sr", "Sr", "Sr", "Sr", "Ge", "Ge", "Ge", "Ge", "Ge", "Ge", "Sr", "Sr", "Sr", "Sr", "Sr", "Sr"], "cartesian_positions_angstrom": [[-5.6, 8.412, -18.637], [0.126, 2.506, -18.565], [-2.705, 5.39, -18.524], [-8.041, 8.828, -18.161], [-5.162, 5.98, -18.052], [-2.376, 2.895, -18.015], [-0.101, 4.712, -16.277], [-4.36, 8.578, -15.63], [-4.207, 4.405, -15.5], [-4.334, 12.95, -15.176], [-2.017, 6.558, -14.207], [2.2, 6.475, -14.14], [-2.094, 10.796, -14.127], [-6.644, 10.825, -14.03], [-1.456, 4.361, -12.926], [1.318, 4.316, -12.891], [-4.149, 6.75, -11.716], [-3.05, 10.936, -11.675], [-5.579, 10.801, -11.545], [-0.013, 6.782, -11.414], [-0.156, 1.851, -11.402], [-2.153, 4.432, -10.16], [-2.175, 8.865, -10.109], [2.092, 4.206, -10.095], [-6.509, 8.664, -10.092], [-4.387, 4.451, -8.507], [-4.36, 13.053, -8.494], [-4.303, 8.751, -8.485], [-0.062, 4.345, -8.473], [-0.016, 2.152, -6.973], [0.009, 6.579, -7.006], [-4.35, 6.583, -6.944], [-4.382, 10.91, -6.95], [-2.185, 10.925, -5.408], [2.185, 2.185, -5.408], [-2.185, 2.185, -5.408], [-2.185, 6.555, -5.408], [-6.555, 8.74, -3.863], [2.185, 4.37, -3.863], [-2.185, 4.37, -3.863], [-2.185, 8.74, -3.863], [0.0, 8.74, -2.318], [-4.37, 8.74, -2.318], [0.0, 0.0, -2.318], [0.0, 4.37, -2.318], [-4.37, 6.555, -0.772], [-4.37, 10.925, -0.772], [0.0, 2.185, -0.772], [0.0, 6.555, -0.772], [-2.185, 2.185, 0.772], [-2.185, 6.555, 0.772], [-2.185, 10.925, 0.772], [2.185, 2.185, 0.772], [-2.185, 4.37, 2.318], [-2.185, 8.74, 2.318], [-6.555, 8.74, 2.318], [2.185, 4.37, 2.318], [0.0, 0.0, 3.863], [0.0, 4.37, 3.863], [-4.37, 4.37, 3.863], [-4.37, 8.74, 3.863], [0.0, 2.185, 5.408], [0.0, 6.555, 5.408], [-4.37, 6.555, 5.408], [-4.37, 10.925, 5.408], [-2.185, 10.902, 6.958], [2.182, 2.205, 6.945], [-2.181, 2.17, 6.952], [-2.19, 6.566, 6.948], [-6.596, 8.743, 8.463], [-2.139, 4.376, 8.472], [2.195, 4.368, 8.516], [-2.204, 8.725, 8.538], [0.068, 8.664, 10.002], [-4.472, 8.81, 10.039], [0.017, 4.406, 10.072], [-4.362, 13.095, 10.071], [-4.435, 6.505, 11.607], [0.016, 2.188, 11.642], [0.11, 6.568, 11.704], [-4.365, 10.966, 11.721], [-2.252, 8.616, 12.493], [2.19, 4.358, 13.049], [-1.846, 4.246, 13.296], [-6.692, 9.113, 13.357], [-4.63, 6.312, 14.802], [0.464, 5.492, 15.638], [-5.411, 11.404, 15.663], [-2.435, 8.482, 15.703], [0.856, 3.022, 16.092], [-4.987, 8.959, 16.218], [-1.977, 5.923, 16.214], [3.128, 5.318, 17.333], [0.216, 8.102, 17.504], [-2.814, 11.142, 17.518], [-0.385, 4.667, 18.762], [-3.3, 7.612, 18.732], [-6.252, 10.54, 18.764], [-2.57, 2.495, 20.028], [-5.49, 5.418, 20.04], [-8.426, 8.354, 20.031], [2.214, 4.393, 20.658], [-0.707, 7.284, 20.672], [-3.627, 10.217, 20.669], [0.044, 2.23, 21.894], [-2.887, 5.12, 21.939], [-5.785, 8.039, 21.904], [0.909, 5.946, 23.293], [-2.062, 8.911, 23.304], [-4.906, 11.836, 23.317]]}, "structure_relaxed_in_r2scan": {"lattice_angstrom": [[4.37, 4.37, 0.0], [-8.74, 8.74, 0.0], [-1.404, 1.334, 43.068]], "species": ["Ge", "Ge", "Ge", "Ge", "Ge", "Ge", "Sr", "Sr", "Sr", "Sr", "Sb", "Sb", "Sb", "Sb", "Al", "Al", "Sr", "Al", "Al", "Sr", "Sr", "Sb", "Sb", "Sb", "Sb", "Al", "Al", "Al", "Al", "Sb", "Sb", "Sb", "Sb", "Al", "Al", "Al", "Al", "Sb", "Sb", "Sb", "Sb", "Al", "Al", "Al", "Al", "Sb", "Sb", "Sb", "Sb", "Al", "Al", "Al", "Al", "Sb", "Sb", "Sb", "Sb", "Al", "Al", "Al", "Al", "Sb", "Sb", "Sb", "Sb", "Al", "Al", "Al", "Al", "Sb", "Sb", "Sb", "Sb", "Al", "Al", "Al", "Al", "Sb", "Sb", "Sb", "Sb", "Sr", "Sr", "Sr", "Sr", "Sr", "Ge", "Ge", "Ge", "Ge", "Ge", "Ge", "Sr", "Sr", "Sr", "Sr", "Sr", "Sr", "Ge", "Ge", "Ge", "Ge", "Ge", "Ge", "Sr", "Sr", "Sr", "Sr", "Sr", "Sr"], "cartesian_positions_angstrom": [[-5.6, 8.414, -18.668], [0.115, 2.516, -18.588], [-2.721, 5.379, -18.558], [-8.049, 8.82, -18.161], [-5.165, 5.979, -18.04], [-2.392, 2.912, -18.017], [-0.092, 4.738, -16.363], [-4.353, 8.54, -15.709], [-4.194, 4.403, -15.535], [-4.331, 12.938, -15.182], [-2.001, 6.547, -14.211], [2.199, 6.465, -14.13], [-2.1, 10.775, -14.107], [-6.616, 10.8, -13.992], [-1.448, 4.346, -12.955], [1.321, 4.305, -12.919], [-4.122, 6.785, -11.762], [-3.035, 10.944, -11.65], [-5.571, 10.826, -11.518], [-0.009, 6.757, -11.425], [-0.162, 1.844, -11.425], [-2.163, 4.429, -10.155], [-2.171, 8.868, -10.086], [2.09, 4.213, -10.089], [-6.505, 8.68, -10.07], [-4.374, 4.452, -8.506], [-4.372, 13.05, -8.493], [-4.302, 8.751, -8.485], [-0.068, 4.343, -8.479], [-0.017, 2.152, -6.963], [0.004, 6.579, -6.994], [-4.355, 6.583, -6.933], [-4.377, 10.91, -6.937], [-2.185, 10.925, -5.408], [2.185, 2.185, -5.408], [-2.185, 2.185, -5.408], [-2.185, 6.555, -5.408], [-6.555, 8.74, -3.863], [2.185, 4.37, -3.863], [-2.185, 4.37, -3.863], [-2.185, 8.74, -3.863], [0.0, 8.74, -2.318], [-4.37, 8.74, -2.318], [0.0, 0.0, -2.318], [0.0, 4.37, -2.318], [-4.37, 6.555, -0.772], [-4.37, 10.925, -0.772], [0.0, 2.185, -0.772], [0.0, 6.555, -0.772], [-2.185, 2.185, 0.772], [-2.185, 6.555, 0.772], [-2.185, 10.925, 0.772], [2.185, 2.185, 0.772], [-2.185, 4.37, 2.318], [-2.185, 8.74, 2.318], [-6.555, 8.74, 2.318], [2.185, 4.37, 2.318], [0.0, 0.0, 3.863], [0.0, 4.37, 3.863], [-4.37, 4.37, 3.863], [-4.37, 8.74, 3.863], [0.0, 2.185, 5.408], [0.0, 6.555, 5.408], [-4.37, 6.555, 5.408], [-4.37, 10.925, 5.408], [-2.185, 10.905, 6.966], [2.185, 2.198, 6.954], [-2.181, 2.178, 6.96], [-2.187, 6.57, 6.954], [-6.597, 8.741, 8.464], [-2.134, 4.383, 8.465], [2.198, 4.369, 8.498], [-2.205, 8.729, 8.526], [0.069, 8.674, 9.986], [-4.466, 8.815, 10.032], [0.027, 4.401, 10.058], [-4.368, 13.101, 10.068], [-4.423, 6.5, 11.581], [0.008, 2.192, 11.62], [0.124, 6.576, 11.654], [-4.356, 10.974, 11.694], [-2.254, 8.607, 12.482], [2.186, 4.364, 13.092], [-1.859, 4.312, 13.239], [-6.664, 9.151, 13.347], [-4.672, 6.297, 14.786], [0.437, 5.438, 15.632], [-5.439, 11.388, 15.663], [-2.441, 8.464, 15.69], [0.858, 3.009, 16.207], [-4.987, 8.938, 16.226], [-2.012, 5.908, 16.222], [3.101, 5.278, 17.39], [0.221, 8.078, 17.465], [-2.823, 11.141, 17.494], [-0.413, 4.66, 18.758], [-3.316, 7.592, 18.71], [-6.254, 10.507, 18.768], [-2.583, 2.49, 20.03], [-5.481, 5.427, 20.056], [-8.429, 8.338, 20.038], [2.219, 4.397, 20.686], [-0.691, 7.316, 20.702], [-3.598, 10.226, 20.696], [0.056, 2.244, 21.942], [-2.862, 5.132, 21.973], [-5.769, 8.057, 21.948], [0.928, 5.95, 23.32], [-2.052, 8.927, 23.321], [-4.893, 11.849, 23.346]]}}, {"contact_face": "(001)", "contact_strains_percent": [6.5, -2.2], "area_angstrom2": 57.3, "formula": "Al21Ge15Sb27Sr17", "electron_barrier_eV": 1.14, "hole_barrier_eV": 0.43, "interface_energy_J_per_m2": -0.33, "rough_electron_barriers_at_the_semiconductors_upper_and_lower_faces_from_the_field_in_its_middle_eV": [1.2, 1.09], "k_mesh": [4, 4, 1], "largest_force_eV_per_angstrom": 0.074, "relaxation_settled": true, "thickest_mixed_layer_angstrom": 2.7, "contact_atoms": 32, "contact_atoms_over_3.6_angstrom_from_the_semiconductors": 17, "structure_from_the_learned_potential": {"lattice_angstrom": [[4.37, 4.37, 0.0], [-8.74, 4.37, 0.0], [-4.304, 1.8, 42.116]], "species": ["Ge", "Sr", "Ge", "Ge", "Ge", "Sr", "Sb", "Sr", "Sr", "Sr", "Sb", "Sb", "Sb", "Al", "Al", "Al", "Sb", "Sb", "Sb", "Al", "Al", "Al", "Sb", "Sb", "Sb", "Al", "Al", "Al", "Sb", "Sb", "Sb", "Al", "Al", "Al", "Sb", "Sb", "Sb", "Al", "Al", "Al", "Sb", "Sb", "Sb", "Al", "Al", "Al", "Sb", "Sb", "Sb", "Al", "Al", "Al", "Sb", "Sb", "Sb", "Sr", "Sr", "Sr", "Sb", "Sb", "Ge", "Sr", "Ge", "Ge", "Ge", "Ge", "Sr", "Sr", "Ge", "Ge", "Sr", "Sr", "Ge", "Ge", "Sr", "Sr", "Ge", "Ge", "Sr", "Sr"], "cartesian_positions_angstrom": [[-4.763, 2.064, -16.039], [-4.73, 8.346, -15.223], [0.785, 2.796, -15.557], [-5.921, 3.118, -14.01], [0.642, 4.978, -14.246], [-2.772, 4.529, -14.327], [-6.302, 5.778, -13.886], [0.138, 2.269, -11.523], [-0.067, 6.495, -11.344], [-4.362, 6.601, -11.2], [-2.213, 4.313, -10.233], [2.24, 4.44, -10.144], [-6.561, 4.402, -10.046], [0.024, 4.356, -8.553], [-4.371, 4.351, -8.483], [0.005, 0.037, -8.454], [-4.362, 6.554, -6.954], [-0.005, 2.219, -6.946], [-4.371, 2.157, -6.97], [-2.185, 2.185, -5.408], [-2.185, 6.555, -5.408], [2.185, 2.185, -5.408], [-2.185, 4.37, -3.863], [-6.555, 4.37, -3.863], [2.185, 4.37, -3.863], [-8.74, 4.37, -2.318], [0.0, 4.37, -2.318], [-4.37, 4.37, -2.318], [0.0, 2.185, -0.772], [-4.37, 2.185, -0.772], [-4.37, 6.555, -0.772], [-2.185, 6.555, 0.772], [-6.555, 6.555, 0.772], [-2.185, 2.185, 0.772], [-6.555, 4.37, 2.318], [2.185, 4.37, 2.318], [-2.185, 4.37, 2.318], [0.0, 4.37, 3.863], [-4.37, 4.37, 3.863], [0.0, 0.0, 3.863], [-4.37, 2.185, 5.408], [-4.37, 6.555, 5.408], [0.0, 2.185, 5.408], [-6.56, 6.589, 6.953], [-2.184, 2.157, 6.963], [-2.184, 6.541, 6.948], [-6.55, 4.384, 8.443], [-2.196, 4.348, 8.488], [2.196, 4.369, 8.569], [-4.401, 4.387, 10.011], [-8.652, 4.354, 10.064], [-0.052, 4.388, 10.074], [-4.284, 6.525, 11.629], [-4.448, 2.264, 11.663], [0.025, 2.144, 11.736], [2.19, 4.326, 12.626], [-2.207, 4.388, 12.958], [-6.413, 4.505, 13.419], [-4.858, 7.538, 15.239], [0.374, 5.236, 15.159], [-3.961, 5.071, 15.956], [-0.958, 2.256, 16.1], [1.94, 3.976, 16.997], [-5.779, 4.448, 17.569], [-3.289, 4.295, 18.45], [1.308, 1.984, 18.454], [-0.444, 5.803, 18.212], [-4.241, 7.488, 18.461], [-2.605, 5.68, 20.62], [1.834, 3.479, 20.523], [-5.716, 4.58, 20.686], [-1.295, 2.343, 20.365], [-3.199, 4.073, 22.558], [1.155, 2.065, 22.634], [0.0, 5.255, 22.576], [-4.542, 7.59, 22.775], [-2.508, 5.604, 24.454], [1.679, 3.562, 24.863], [-5.946, 4.542, 24.685], [-1.276, 2.357, 24.916]]}, "structure_relaxed_in_r2scan": {"lattice_angstrom": [[4.37, 4.37, 0.0], [-8.74, 4.37, 0.0], [-4.306, 1.777, 42.141]], "species": ["Ge", "Sr", "Ge", "Ge", "Ge", "Sr", "Sb", "Sr", "Sr", "Sr", "Sb", "Sb", "Sb", "Al", "Al", "Al", "Sb", "Sb", "Sb", "Al", "Al", "Al", "Sb", "Sb", "Sb", "Al", "Al", "Al", "Sb", "Sb", "Sb", "Al", "Al", "Al", "Sb", "Sb", "Sb", "Al", "Al", "Al", "Sb", "Sb", "Sb", "Al", "Al", "Al", "Sb", "Sb", "Sb", "Al", "Al", "Al", "Sb", "Sb", "Sb", "Sr", "Sr", "Sr", "Sb", "Sb", "Ge", "Sr", "Ge", "Ge", "Ge", "Ge", "Sr", "Sr", "Ge", "Ge", "Sr", "Sr", "Ge", "Ge", "Sr", "Sr", "Ge", "Ge", "Sr", "Sr"], "cartesian_positions_angstrom": [[-4.718, 2.087, -16.048], [-4.702, 8.328, -15.217], [0.836, 2.734, -15.617], [-5.992, 3.089, -14.04], [0.553, 4.873, -14.279], [-2.866, 4.589, -14.327], [-6.25, 5.752, -13.885], [0.176, 2.303, -11.513], [-0.071, 6.485, -11.391], [-4.363, 6.612, -11.168], [-2.218, 4.314, -10.196], [2.258, 4.466, -10.106], [-6.557, 4.398, -10.023], [0.025, 4.371, -8.545], [-4.368, 4.348, -8.473], [0.018, 0.042, -8.434], [-4.364, 6.553, -6.946], [-0.002, 2.229, -6.94], [-4.372, 2.161, -6.958], [-2.185, 2.185, -5.408], [-2.185, 6.555, -5.408], [2.185, 2.185, -5.408], [-2.185, 4.37, -3.863], [-6.555, 4.37, -3.863], [2.185, 4.37, -3.863], [-8.74, 4.37, -2.318], [0.0, 4.37, -2.318], [-4.37, 4.37, -2.318], [0.0, 2.185, -0.772], [-4.37, 2.185, -0.772], [-4.37, 6.555, -0.772], [-2.185, 6.555, 0.772], [-6.555, 6.555, 0.772], [-2.185, 2.185, 0.772], [-6.555, 4.37, 2.318], [2.185, 4.37, 2.318], [-2.185, 4.37, 2.318], [0.0, 4.37, 3.863], [-4.37, 4.37, 3.863], [0.0, 0.0, 3.863], [-4.37, 2.185, 5.408], [-4.37, 6.555, 5.408], [0.0, 2.185, 5.408], [-6.56, 6.582, 6.95], [-2.182, 2.161, 6.957], [-2.184, 6.549, 6.944], [-6.55, 4.385, 8.442], [-2.192, 4.352, 8.469], [2.186, 4.369, 8.55], [-4.388, 4.387, 9.991], [-8.669, 4.354, 10.04], [-0.054, 4.389, 10.057], [-4.284, 6.522, 11.598], [-4.44, 2.268, 11.633], [0.01, 2.146, 11.7], [2.187, 4.318, 12.647], [-2.196, 4.408, 12.991], [-6.449, 4.51, 13.396], [-4.917, 7.528, 15.275], [0.377, 5.235, 15.184], [-3.955, 5.064, 15.986], [-0.951, 2.281, 16.122], [1.963, 4.051, 17.075], [-5.788, 4.424, 17.565], [-3.249, 4.313, 18.462], [1.34, 2.0, 18.458], [-0.403, 5.817, 18.239], [-4.228, 7.5, 18.466], [-2.603, 5.687, 20.636], [1.834, 3.445, 20.553], [-5.733, 4.564, 20.688], [-1.302, 2.303, 20.333], [-3.209, 4.139, 22.565], [1.117, 2.06, 22.661], [0.006, 5.25, 22.57], [-4.548, 7.603, 22.81], [-2.47, 5.582, 24.465], [1.648, 3.53, 24.844], [-5.987, 4.533, 24.756], [-1.318, 2.32, 24.94]]}}, {"contact_face": "(130)", "contact_strains_percent": [4.4, -5.2], "area_angstrom2": 76.4, "formula": "Al32Ge14Sb37Sr19", "electron_barrier_eV": 0.79, "hole_barrier_eV": 0.78, "interface_energy_J_per_m2": -0.16, "rough_electron_barriers_at_the_semiconductors_upper_and_lower_faces_from_the_field_in_its_middle_eV": [0.73, 0.84], "k_mesh": [4, 4, 1], "largest_force_eV_per_angstrom": 0.084, "relaxation_settled": true, "thickest_mixed_layer_angstrom": 1.7, "contact_atoms": 33, "contact_atoms_over_3.6_angstrom_from_the_semiconductors": 19, "structure_from_the_learned_potential": {"lattice_angstrom": [[8.74, 0.0, 0.0], [0.0, 8.74, 0.0], [-4.298, 0.02, 40.076]], "species": ["Sr", "Sr", "Ge", "Ge", "Sr", "Sr", "Sb", "Sr", "Sr", "Sr", "Sb", "Sb", "Sb", "Sb", "Al", "Al", "Al", "Al", "Sb", "Sb", "Sb", "Sb", "Al", "Al", "Al", "Al", "Sb", "Sb", "Sb", "Sb", "Al", "Al", "Al", "Al", "Sb", "Sb", "Sb", "Sb", "Al", "Al", "Al", "Al", "Sb", "Sb", "Sb", "Sb", "Al", "Al", "Al", "Al", "Sb", "Sb", "Sb", "Sb", "Al", "Al", "Al", "Al", "Sb", "Sb", "Sb", "Sb", "Al", "Al", "Al", "Al", "Sb", "Sb", "Sb", "Sb", "Al", "Al", "Al", "Al", "Sb", "Sb", "Sb", "Sb", "Sr", "Sr", "Sr", "Sr", "Ge", "Ge", "Ge", "Ge", "Sr", "Sr", "Sr", "Sr", "Ge", "Ge", "Ge", "Ge", "Sr", "Sr", "Sr", "Sr", "Ge", "Ge", "Ge", "Ge"], "cartesian_positions_angstrom": [[2.191, 5.994, -17.949], [6.402, 5.999, -17.931], [4.314, 8.161, -17.08], [8.706, 8.29, -17.023], [4.331, 2.55, -16.905], [8.682, 2.671, -16.835], [8.613, 5.922, -15.557], [2.2, 8.662, -14.61], [6.528, 8.659, -14.579], [2.2, 4.478, -13.77], [4.381, 2.195, -13.401], [8.721, 2.219, -13.376], [4.42, 6.594, -13.19], [0.014, 6.861, -12.849], [6.543, 2.241, -11.763], [2.19, 2.045, -11.696], [6.437, 6.507, -11.5], [2.422, 6.666, -11.432], [6.542, 0.065, -10.107], [2.206, 4.308, -10.117], [6.552, 4.3, -10.044], [2.164, 0.063, -9.925], [0.018, 4.36, -8.538], [4.365, 4.336, -8.51], [4.417, 0.028, -8.474], [8.658, 0.026, -8.47], [4.372, 6.545, -6.981], [4.372, 2.19, -6.929], [-0.001, 6.546, -6.978], [0.002, 2.209, -6.946], [6.555, 2.185, -5.408], [6.555, 6.555, -5.408], [2.185, 2.185, -5.408], [2.185, 6.555, -5.408], [6.555, 4.37, -3.863], [6.555, 0.0, -3.863], [2.185, 4.37, -3.863], [2.185, 0.0, -3.863], [0.0, 0.0, -2.318], [0.0, 4.37, -2.318], [4.37, 0.0, -2.318], [4.37, 4.37, -2.318], [0.0, 2.185, -0.772], [0.0, 6.555, -0.772], [4.37, 2.185, -0.772], [4.37, 6.555, -0.772], [2.185, 6.555, 0.772], [2.185, 2.185, 0.772], [6.555, 6.555, 0.772], [6.555, 2.185, 0.772], [2.185, 0.0, 2.318], [2.185, 4.37, 2.318], [6.555, 0.0, 2.318], [6.555, 4.37, 2.318], [4.37, 4.37, 3.863], [4.37, 0.0, 3.863], [0.0, 4.37, 3.863], [0.0, 0.0, 3.863], [4.37, 6.555, 5.408], [4.37, 2.185, 5.408], [0.0, 6.555, 5.408], [0.0, 2.185, 5.408], [6.554, 2.181, 6.942], [6.554, 6.551, 6.947], [2.184, 2.181, 6.942], [2.184, 6.551, 6.947], [6.558, 4.367, 8.49], [2.188, 4.367, 8.49], [6.556, -0.006, 8.509], [2.186, -0.006, 8.51], [4.372, 4.267, 10.028], [0.002, 4.268, 10.028], [8.74, 0.11, 10.05], [4.37, 0.11, 10.05], [0.012, 6.531, 11.569], [4.383, 6.531, 11.568], [4.373, 2.21, 11.713], [0.003, 2.21, 11.712], [2.19, 0.064, 12.961], [6.562, 0.065, 12.964], [2.19, 4.333, 13.112], [6.562, 4.333, 13.112], [0.002, 6.54, 14.234], [4.372, 6.54, 14.231], [6.565, 2.028, 15.865], [2.19, 2.028, 15.862], [6.556, 7.653, 16.324], [2.196, 7.654, 16.324], [8.745, 4.298, 16.719], [4.375, 4.298, 16.711], [8.743, 1.145, 17.184], [4.375, 1.147, 17.196], [6.548, 5.642, 18.906], [2.2, 5.644, 18.91], [6.546, 2.443, 19.259], [2.207, 2.437, 19.253], [8.747, 7.891, 19.774], [4.377, 7.904, 19.816], [8.752, 4.604, 20.152], [4.365, 4.662, 20.185], [6.609, 0.58, 21.963], [2.177, 0.58, 21.975]]}, "structure_relaxed_in_r2scan": {"lattice_angstrom": [[8.74, 0.0, 0.0], [0.0, 8.74, 0.0], [-4.317, -0.01, 40.138]], "species": ["Sr", "Sr", "Ge", "Ge", "Sr", "Sr", "Sb", "Sr", "Sr", "Sr", "Sb", "Sb", "Sb", "Sb", "Al", "Al", "Al", "Al", "Sb", "Sb", "Sb", "Sb", "Al", "Al", "Al", "Al", "Sb", "Sb", "Sb", "Sb", "Al", "Al", "Al", "Al", "Sb", "Sb", "Sb", "Sb", "Al", "Al", "Al", "Al", "Sb", "Sb", "Sb", "Sb", "Al", "Al", "Al", "Al", "Sb", "Sb", "Sb", "Sb", "Al", "Al", "Al", "Al", "Sb", "Sb", "Sb", "Sb", "Al", "Al", "Al", "Al", "Sb", "Sb", "Sb", "Sb", "Al", "Al", "Al", "Al", "Sb", "Sb", "Sb", "Sb", "Sr", "Sr", "Sr", "Sr", "Ge", "Ge", "Ge", "Ge", "Sr", "Sr", "Sr", "Sr", "Ge", "Ge", "Ge", "Ge", "Sr", "Sr", "Sr", "Sr", "Ge", "Ge", "Ge", "Ge"], "cartesian_positions_angstrom": [[2.175, 5.996, -17.965], [6.423, 6.061, -17.994], [4.316, 8.222, -17.092], [8.715, 8.243, -17.105], [4.362, 2.671, -16.85], [8.722, 2.683, -16.866], [8.553, 5.942, -15.534], [2.21, 8.702, -14.62], [6.514, 8.68, -14.594], [2.215, 4.471, -13.873], [4.384, 2.186, -13.34], [8.721, 2.229, -13.346], [4.431, 6.567, -13.196], [0.01, 6.848, -12.835], [6.547, 2.242, -11.75], [2.19, 2.048, -11.692], [6.436, 6.513, -11.5], [2.422, 6.632, -11.447], [6.543, 0.063, -10.098], [2.202, 4.295, -10.106], [6.553, 4.307, -10.041], [2.172, 0.043, -9.946], [0.015, 4.355, -8.539], [4.368, 4.335, -8.519], [4.414, 0.023, -8.483], [8.674, 0.013, -8.486], [4.371, 6.543, -6.973], [4.37, 2.189, -6.93], [-0.002, 6.543, -6.971], [0.0, 2.197, -6.948], [6.555, 2.185, -5.408], [6.555, 6.555, -5.408], [2.185, 2.185, -5.408], [2.185, 6.555, -5.408], [6.555, 4.37, -3.863], [6.555, 0.0, -3.863], [2.185, 4.37, -3.863], [2.185, 0.0, -3.863], [0.0, 0.0, -2.318], [0.0, 4.37, -2.318], [4.37, 0.0, -2.318], [4.37, 4.37, -2.318], [0.0, 2.185, -0.772], [0.0, 6.555, -0.772], [4.37, 2.185, -0.772], [4.37, 6.555, -0.772], [2.185, 6.555, 0.772], [2.185, 2.185, 0.772], [6.555, 6.555, 0.772], [6.555, 2.185, 0.772], [2.185, 0.0, 2.318], [2.185, 4.37, 2.318], [6.555, 0.0, 2.318], [6.555, 4.37, 2.318], [4.37, 4.37, 3.863], [4.37, 0.0, 3.863], [0.0, 4.37, 3.863], [0.0, 0.0, 3.863], [4.37, 6.555, 5.408], [4.37, 2.185, 5.408], [0.0, 6.555, 5.408], [0.0, 2.185, 5.408], [6.556, 2.18, 6.952], [6.556, 6.55, 6.956], [2.185, 2.18, 6.952], [2.185, 6.55, 6.956], [6.556, 4.364, 8.491], [2.185, 4.364, 8.491], [6.556, -0.006, 8.51], [2.185, -0.006, 8.51], [4.371, 4.262, 10.035], [0.0, 4.262, 10.036], [8.741, 0.1, 10.062], [4.371, 0.101, 10.06], [0.007, 6.521, 11.575], [4.378, 6.524, 11.568], [4.373, 2.204, 11.702], [0.003, 2.204, 11.703], [2.188, 0.074, 12.996], [6.559, 0.074, 12.997], [2.189, 4.314, 13.151], [6.558, 4.314, 13.151], [0.002, 6.515, 14.253], [4.371, 6.514, 14.243], [6.556, 2.003, 15.861], [2.192, 2.004, 15.857], [6.549, 7.628, 16.322], [2.2, 7.631, 16.324], [8.743, 4.291, 16.716], [4.374, 4.298, 16.704], [8.744, 1.141, 17.199], [4.375, 1.153, 17.209], [6.516, 5.67, 18.912], [2.224, 5.679, 18.901], [6.564, 2.451, 19.272], [2.186, 2.454, 19.257], [8.739, 7.935, 19.8], [4.378, 7.962, 19.83], [8.749, 4.649, 20.133], [4.362, 4.661, 20.15], [6.658, 0.612, 21.966], [2.147, 0.641, 21.986]]}}], "notes_on_the_results": {"notes": ["in cells 1, 2 and 3 the two interfaces together are rich in the semiconductor's anions, as the search could choose among a face's endings and add atoms; a real contact with fewer to draw on could have another barrier", "at electron barriers under 0.07 eV the Fermi level is inside r²SCAN's own conduction band, whose electrons may hold the barrier up", "in all of its cells the two crystals have mixed, so the interface isn't abrupt: the barrier there is that of the mixed layer found, and not of the contact's own crystal and face, and the interface energy includes the heat of that reaction, as far as this thin cell and short search let it go", "the search could add or remove atoms at the chemical potentials given, as if from a reservoir, and the interface energy includes what that gained; had the two crystals been their only source, with pure elements left over, the same cells would give 0.25 J/m², or less if those elements reacted in turn"]}, "run_times": ["structure search with the learned potential PET-MAD, 3 runs (80 to 110 atoms): 424 to 690 s each on 16 vCPUs (Intel Xeon).", "r²SCAN relaxation in our DFT code, 3 runs (80 to 110 atoms): 91 to 159 s each on 16 vCPUs (AMD EPYC).", "r²SCAN single point in our DFT code (110 atoms): 399 s on 16 vCPUs (AMD EPYC).", "r²SCAN single point in our DFT code, 2 runs (80 to 102 atoms): 97 to 166 s each on 16 vCPUs (AMD EPYC, Intel Xeon)."]}